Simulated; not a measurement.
{"formula": "TlYS2", "space_group": "R-3m", "property": "effective masses", "method": {"name": "r²SCAN+rVV10 without spin–orbit coupling or phonons, as the bare bands' conductivity masses, averaged over each edge's carriers at 300 K", "program": "The DFT code and BoltzTraP2 26.3.1", "known_error": "In our tests against HSE06 with spin–orbit coupling, r²SCAN's mean masses were 8% off for the electrons of 12 semiconductors and 13% off for the holes of nine, which were mostly too light."}, "notes": ["A carrier's mass is the harmonic mean over directions.", "The distance to the next band is the least at one k-point, among the states within 0.1 eV of the edge.", "Spin–orbit coupling on its heavy atoms can change the masses markedly.", "Coordinates of k are in the reciprocal axes of the conventional cell.", "The remaining notes are on the crystal's structure and ground state.", "The gap in r²SCAN+rVV10 is typically 20 to 30% too narrow, by our tests.", "With spin–orbit coupling a gap in r²SCAN+rVV10 is usually too narrow, so it needn't be nearer the real one than the gap without."], "values": {"electron_mass_mₑ": 0.94, "electron_masses_by_direction_mₑ": {"in the ab plane": 1.2, "along c": 0.68}, "electron_density_of_states_mass_mₑ": 2.2, "effective_density_of_conduction_states_at_300_K_per_cm3": 8.2e+19, "conduction_bottom_at": "zone-boundary point k = (0, 0.5, 1)", "distance_to_the_next_conduction_band_eV": 0.11, "hole_mass_mₑ": 0.37, "hole_masses_by_direction_mₑ": {"in the ab plane": 0.6, "along c": 0.2}, "hole_density_of_states_mass_mₑ": 0.41, "effective_density_of_valence_states_at_300_K_per_cm3": 6.5e+18, "valence_top_at": "zone-boundary point k = (0, 0, 1.5)", "distance_to_the_next_valence_band_eV": 1.06}, "structure": {"cell": {"a": 3.994, "c": 22.37}, "sites": [["Tl", "3a", 0, 0, 0], ["Y", "3b", 0, 0, 0.5], ["S", "6c", 0, 0, 0.2334]], "relaxed_in": "r²SCAN+rVV10", "starting_structure": "a calculated one from the Materials Project"}, "ground_state": {"method": "r²SCAN+rVV10", "program": "dft", "energy_above_hull_meV_per_atom": 0, "magnetic_order": "none"}, "notes_on_the_results": {"notes": ["The remaining notes are on the crystal's structure and ground state.", "An estimate puts this formula's other structure higher. It rests on a stored DFT result in the DFT code's r²SCAN, shifted by a fit to the scale of the DFT code's r²SCAN+rVV10. Only the shift depends on a structure that a learned potential relaxed."]}, "run_times": {"this_property": ["r²SCAN+rVV10 single point with band energies, 6 runs (4 atoms, 100 k-points): from 5 s (bands at 66 k-points) to 12 s (bands at 320 k-points) on 4 vCPUs (AMD EPYC), summing to 55 s.", "BoltzTraP2, band interpolation and Boltzmann transport (4 atoms, 3 bands, 645 irreducible k-points): 29 s on 4 vCPUs (Intel Xeon).", "Together these used 5.6 vCPU-minutes."]}}